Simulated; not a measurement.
{"formula": "LaRh3", "space_group": "R-3m", "property": "surface energy and work function", "of": {"face": "(0 0 0 1)", "termination": "half a plane of Rh, with La at 0.76 Å beneath it as cut"}, "method": {"name": "r²SCAN on a slab", "program": "dft", "known_error": "In our r²SCAN tests, work functions were 0.2 eV too low on average and up to 0.7 (37 faces of 16 crystals), and five elements' mean surface energies within 21% of measurement; compounds' are untested."}, "notes": ["The surface stress is rough: in our test on one face of a metal, it went from 0.8 to 1.9 N/m with the mesh and the thickness.", "The cut leaves half of one plane on each side, and a face that ends in a whole plane can have very different values.", "The cut breaks 36.8 La–Rh (3.16 to 3.41 Å), 12.3 La–La (3.42 Å) and 12.3 Rh–Rh (2.75 Å) bonds per nm², for the two new faces together.", "The slab is bare and stoichiometric. A learned potential (PET-OMat) chose its cut and starting positions, from which r²SCAN relaxed it. A reconstruction may have been missed, and no other thickness was tried."], "structure": {"cell": {"a": 5.318, "c": 26.576}, "sites": [["La", "3a", 0, 0, 0], ["La", "6c", 0, 0, 0.1382], ["Rh", "3b", 0, 0, 0.5], ["Rh", "6c", 0, 0, 0.3324], ["Rh", "18h", 0.1674, 0.8326, 0.2525]], "relaxed_in": "r²SCAN", "starting_structure": "a measured one from the Crystallography Open Database", "slab": {"atoms": 48, "thickness_A": 17.7, "surface_cell": {"a": 5.32, "b": 9.21, "gamma": 90.0}}}, "values": {"surface_energy_J_per_m2": 1.48, "work_function_eV": 2.61, "tensile_surface_stress_averaged_over_directions_N_per_m": 3.0, "outer_atoms_move_out_from_slab_middle_A": {"Rh": -0.17}}, "ground_state": {"method": "r²SCAN", "program": "dft", "energy_above_hull_meV_per_atom": 0, "magnetic_order": "none"}, "notes_on_the_results": {"notes": ["Another cut of this face gives 1.51 J/m², as the mean of its two sides."]}, "run_times": {"this_property": ["The learned potential PET-OMat, first guess at the structure, which DFT may not use (12 atoms): 10 s on 4 vCPUs (Intel Xeon).", "The learned potential PET-OMat, screening and relaxations of candidate slabs, 3 runs (at most 112 atoms): from 64 s (1 face) to 4.2 min (12 faces) on 16 vCPUs, summing to 6.5 min.", "r²SCAN relaxation in a fixed cell, 5 runs (cell with vacuum): from 43 s (24 atoms, 49 k-points, 4 steps) to 5.2 min (48 atoms, 28 k-points, 9 steps) on 16 vCPUs (Intel Xeon), summing to 12 min.", "r²SCAN single point, 10 runs: from 39 s (24 atoms, 121 k-points, cell with vacuum) to 3.4 min (72 atoms, 44 k-points, cell with vacuum) on 16 vCPUs (Intel Xeon), summing to 19 min.", "Together these used 9.9 vCPU-hours.", "These runs were for 5 cuts of its faces together."]}}